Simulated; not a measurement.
{"property": "adsorption energy", "adsorbate": "APTES", "adsorbate_name": "(3-aminopropyl)triethoxysilane", "adsorbate_formula": "C9H23NO3Si", "surface": "TiN(111), with a full layer of O in the places of the next N, and H on one O in three", "series": ["Adsorption of APTES on the metals, nitrides and oxides that meet in selective deposition, changing the surface", "Adsorption of APTES on TiN(111), changing how the surface is ended"], "definition": "The energy of the slab with one adsorbate, less those of the relaxed clean slab and the free adsorbate, so that a negative one means binding. It has no zero-point, thermal or spin–orbit term.", "method": "Plane-wave PAW DFT, with a dipole correction and Gaussian smearing of 0.2 eV, extrapolated to none. r²SCAN+rVV10 relaxed the slabs at a cutoff of 570 eV with a shifted 2×2 mesh, and their energies are single points with a shifted 3×3 mesh. rev-vdW-DF2 and vdW-DF2 each relaxed the lowest structure and its references again, with no search of its own (so a looser form may be lower in it) and with the slab scaled to its own lattice, at 510 eV (570 for vdW-DF2). The free adsorbate is in a box, at Γ with 0.01 eV of smearing, relaxed from a conformer that the learned potential OrbMol chose. The DFT code's cutoffs are the middle of a smooth edge, and its single points have its search for lower electronic states. The slab's runs have no spin.", "slab": "The slab was cut from the bulk crystal, with 7 atomic layers, of which 4 are Ti. The lowest 3 are held at the bulk's places. A held layer of O covers its back. Its pattern was then repeated in a wider cell. Its cell has 84 Ti, 63 N, 42 O and 7 H, and one adsorbate on one side, which is 0.62 per nm².", "search": "The learned potential PET-MAD with D3 and another learned potential proposed poses from 240 starts and 48 further moves. DFT took a few steps in 17 trials, and went on to relax 8. The search was for the whole molecule, and didn't look for its reactions, whose products may lie much lower. Starts were put in contact, so a barrier may lie between the gas and a structure here.", "known_errors": "This sort of face wasn't checked against measurements. On others r²SCAN+rVV10 mostly bound small adsorbates too strongly, with mean errors of 23% for atoms, radicals and CO on bare metals, 31% for other molecules there and 41% on bare conducting compounds. Against the RPA on its own structures, on Cu, Ru, Mo and TiN, r²SCAN+rVV10 bound molecules more strongly by 0.42 eV on average (44%, in 38 cases), and atoms and radicals by 0.45 eV (12%, in 17). rev-vdW-DF2 did so by 21% and 13%. In 70 random cases, two searches that were at least as thorough as this one differed by over 0.05 eV in five (by up to 1.2 eV, or about 50%), and in a sixth only one of them found a minimum with the molecule whole. So a lower structure is missed in a few per cent or more. In 25 cases, 1.3 to 2 times the area moved the energy by 0.02 eV on average (1%), and 0.19 at most. On ten metallic faces two more held layers moved CO's and O's energies by 0.06 eV on average (2%), and by 0.13 at most.", "notes": ["The full, ordered layer is an idealised ending."], "adsorption_energy_eV": {"r²SCAN+rVV10": -1.9, "rev-vdW-DF2": null, "vdW-DF2": -1.63}, "why_null": {"rev-vdW-DF2": "It didn't keep this form in that functional. It has become C9H24NO3Si (with H from the slab, with no bond to the surface). Within the slab 1 O–H bond opened."}, "agreement": "The 2 functionals agree on the sign. They span 0.27 eV, or 14% of r²SCAN+rVV10's value.", "lower_product_from_another_start": {"about": "So in r²SCAN+rVV10 the whole adsorbate is at best metastable. The barrier to this wasn't calculated and may be high, and other products may lie lower.", "binding": "It has become C9H24NO3Si (with H from the slab, with no bond to the surface). Within the slab 1 O–H bond opened.", "energy_from_the_same_zero_eV": {"r²SCAN+rVV10": -2.0, "rev-vdW-DF2": -1.89, "vdW-DF2": -1.74}}, "log10_of_the_desorption_rate_per_s": {"about": "Only an estimate, which takes the binding energy for the barrier. Its prefactor of 1e16 per second is assumed, and could be off by two or three powers of ten. Each 0.1 eV of error in the energy is about another, and r²SCAN+rVV10 mostly binds too strongly, so the true rate is probably higher, and may lie outside the range. A reaction may come first.", "150 °C": {"r²SCAN+rVV10": -7, "range_over_the_functionals": [-7, -3]}, "300 °C": {"r²SCAN+rVV10": -1, "range_over_the_functionals": [-1, 2]}}, "in_r²SCAN+rVV10": {"geometry": {"about": "A bond here is a distance within 0.4 Å of the sum of two covalent radii, or 0.3 Å with H.", "binding": "No atom of it is within bonding distance of the surface. It donates 1 hydrogen bond and accepts 2 hydrogen bonds.", "hydrogen_bonds_ang": [{"surface O–H···N": 1.42}, {"surface O–H···O": 1.61}, {"adsorbate N–H···O": 2.29}], "height_of_its_lowest_N_over_the_outermost_O_ang": 2.35, "its_most_changed_bonds_free_and_adsorbed_ang": {"Si–O": [[1.633, 1.654], [1.631, 1.627], [1.641, 1.639]], "C–O": [[1.428, 1.447], [1.424, 1.431], [1.427, 1.426]], "Si–C": [[1.857, 1.845]]}, "largest_move_in_the_slab_but_for_H_ang": {"O": 0.05}, "shortest_distance_to_its_periodic_images_ang": 4.16}, "parts_of_the_energy_eV": {"straining_the_slab": 0.48, "straining_the_adsorbate": 0.12, "between_its_periodic_images_without_the_slab": -0.01, "joining_the_two_in_those_shapes": -2.49}, "rVV10's_term_within_the_whole_eV": -0.75, "bader_charges_e": {"net_on_the_adsorbate's_atoms": 0.18, "at_its_closest_bonds_before_and_after": {"adsorbate N (which had bonds to 1 C and 2 H)": [-1.04, -1.08], "surface H (which had bonds to 1 O)": [0.61, 0.61], "adsorbate O (which had bonds to 1 C and 1 Si)": [-1.41, -1.4], "adsorbate H (which had bonds to 1 N)": [0.34, 0.41]}}, "dipole_of_the_free_adsorbate_debye": 0.58, "work_function_clean_and_covered_eV": [3.53, 2.94], "structure": {"about": "In Å, from the slab's nearest atom, with z along the outward normal.", "cell_ang": [[13.688, 0.0, 0.0], [-6.844, 11.855, 0.0], [0.0, 0.0, 34.0]], "adsorbate": ["N 0.45 0.49 1.26", "C 1.31 -0.44 2.01", "C 0.51 -1.52 2.73", "C -0.33 -2.42 1.80", "Si -0.75 -4.02 2.61", "O -1.66 -3.77 3.94", "C -1.55 -4.45 5.18", "C -0.66 -3.69 6.14", "O -1.57 -4.95 1.50", "C -2.16 -6.21 1.87", "C -3.66 -6.06 2.00", "O 0.55 -4.87 3.12", "C 1.45 -5.55 2.24", "C 2.65 -4.69 1.90", "H -0.29 0.86 1.84", "H 1.00 1.27 0.90", "H 1.99 -0.90 1.28", "H 1.92 0.10 2.74", "H 1.24 -2.12 3.29", "H -0.13 -1.06 3.49", "H 0.23 -2.64 0.89", "H -1.23 -1.91 1.46", "H -2.57 -4.54 5.58", "H -1.16 -5.47 5.03", "H -1.04 -2.68 6.29", "H 0.36 -3.64 5.74", "H -0.62 -4.19 7.11", "H -1.71 -6.57 2.80", "H -1.91 -6.92 1.08", "H -4.07 -5.66 1.07", "H -3.91 -5.38 2.82", "H -4.11 -7.03 2.20", "H 1.76 -6.46 2.75", "H 0.93 -5.84 1.31", "H 2.32 -3.79 1.38", "H 3.33 -5.25 1.25", "H 3.18 -4.40 2.81"], "nearest_atoms_of_the_slab": ["H 0.00 0.00 0.00", "H -1.24 -5.10 -0.07", "H 3.76 -3.59 -0.07", "O 0.82 -3.01 -1.14", "O 1.78 2.07 -1.11", "O -4.07 -4.70 -1.13", "O -0.17 -0.19 -1.07", "O 2.76 -0.75 -1.12", "O -3.10 -7.52 -1.12", "O 1.79 -5.82 -1.13", "H -6.03 -6.93 -0.05", "O -1.15 -5.25 -1.05", "O -2.12 -2.45 -1.13", "O 3.75 -3.57 -1.03", "O 4.72 -6.39 -1.12", "O -0.17 -8.08 -1.12", "O -6.03 -6.95 -1.02", "Ti 0.16 1.56 -2.17", "O -1.14 2.63 -1.12", "Ti -0.81 -3.50 -2.17", "Ti 1.17 -1.35 -2.15", "Ti -2.84 -5.85 -2.15", "Ti 2.04 -4.16 -2.16", "Ti 0.21 -6.43 -2.14", "H -2.10 -10.36 -0.06", "Ti -1.78 -8.57 -2.15", "H 2.77 -8.66 -0.06", "Ti -5.69 -5.18 -2.16"]}}, "as_the_other_functionals_relaxed_it": {"vdW-DF2": {"lattice_longer_by_percent": 2.5, "binding": "No atom of it is within bonding distance of the surface. It accepts 2 hydrogen bonds.", "distance_from_its_H_to_O_ang": 2.25}}, "orbital_levels_from_the_vacuum_eV": {"about": "An empty level within 1.2 eV of the vacuum is left out.", "r²SCAN+rVV10": {"free_adsorbate": {"highest_filled": -5.63}}}, "runs_below": "They are those on the slab with its adsorbate, and any that ran out of memory. The references' had like inputs, and are left out with their warnings. The first steps were stopped after six on purpose, which the DFT code can call a failure.", "run_times": ["run in the DFT code that needed more memory, 2 runs: 260 to 600 s each on 8 vCPUs (AMD EPYC).", "relaxations with a learned potential, and not DFT (233 atoms): 71 s on one shared H100.", "search for poses with the learned potential PET-MAD-S 1.6.0 and D3 (233 atoms): 3,089 s on 16 vCPUs (Intel Xeon).", "r²SCAN+rVV10 first steps from several poses in the DFT code, 5 runs (233 atoms): 827 to 2,768 s each on 16 vCPUs (AMD EPYC).", "r²SCAN+rVV10 relaxation, 8 runs (233 atoms): 1,128 to 2,009 s each on 16 vCPUs (AMD EPYC).", "r²SCAN+rVV10 single point, 2 runs (233 atoms): 739 to 932 s each on 32 vCPUs (AMD EPYC).", "rev-vdW-DF2 relaxation, 2 runs (233 atoms): 1,309 to 1,518 s each on 16 vCPUs (AMD EPYC).", "rev-vdW-DF2 single point, 2 runs (233 atoms): 167 to 170 s each on 32 vCPUs (AMD EPYC).", "vdW-DF2 relaxation, 2 runs (233 atoms): 1,026 to 1,222 s each on 16 vCPUs (AMD EPYC).", "vdW-DF2 single point, 2 runs (233 atoms): 284 to 302 s each on 32 vCPUs (AMD EPYC)."]}